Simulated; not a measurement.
{"formula": "Rb2Mg(SeO4)2·6H2O", "space_group": "P2_1/c", "property": "band gap", "method": {"name": "HSE06, without phonons or spin–orbit coupling, but for the values that name the coupling", "program": "dft"}, "notes": ["Coordinates of k are in the reciprocal axes of the conventional cell."], "structure": {"cell": {"a": 6.347, "b": 12.575, "c": 9.351, "beta": 104.96}, "sites": [["Rb", "4e", 0.3382, 0.1559, 0.6321], ["Mg", "2a", 0, 0, 0], ["H", "4e", -0.0057, 0.184, 0.8534], ["H", "4e", 0.0738, 0.5949, 0.7664], ["H", "4e", 0.0926, 0.1256, 0.24], ["H", "4e", 0.3152, 0.0885, 0.209], ["H", "4e", 0.3295, 0.6383, 0.5259], ["H", "4e", 0.3375, 0.5574, 0.401], ["Se", "4e", 0.2722, 0.6374, 0.0956], ["O", "4e", 0.0195, 0.109, 0.8336], ["O", "4e", 0.0407, 0.6801, 0.1258], ["O", "4e", 0.1631, 0.1079, 0.1615], ["O", "4e", 0.2258, 0.5677, 0.9423], ["O", "4e", 0.2889, 0.5655, 0.4919], ["O", "4e", 0.403, 0.5607, 0.2335], ["O", "4e", 0.4312, 0.7396, 0.0868]], "relaxed_in": "r²SCAN", "starting_structure": "a calculated one from the Materials Project"}, "values": {"band_gap_eV": 6.24, "gap_type": "direct", "valence_top_at": "Γ", "conduction_bottom_at": "Γ", "least_direct_gap_eV": 6.24, "band_gap_with_spin_orbit_eV": 6.24}, "ground_state": {"method": "r²SCAN", "program": "dft", "energy_above_hull_meV_per_atom": 0, "band_gap_eV": 4.94, "magnetic_order": "none"}, "notes_on_the_results": {"notes": ["The valence bands are as high at the zone-boundary point k = (0.5, 0, −0.5), to within 0.01 eV.", "Spin–orbit coupling doesn't change the gap in r²SCAN on this structure, and so is taken not to change HSE06's."], "on_the_method": {"known_error": "In our tests on 19 crystals other than halides to which it gave over 6 eV, HSE06 missed the measured gap, mostly an edge of absorption, by 0.65 eV on average, and was usually too narrow."}}, "run_times": {"this_property": ["HSE06 single point with band energies (62 atoms, 12 k-points, bands at 6 k-points): 65 s on 32 vCPUs (Intel Xeon).", "r²SCAN+SOC single point with band energies (62 atoms, 12 k-points, with a search for the band edges over many further k-points): 53 s on 16 vCPUs (Intel Xeon).", "Together these used 49 vCPU-minutes.", "Of these, the runs added for a study of the band edges with spin–orbit coupling (methods run: r²SCAN+SOC) used 14 vCPU-minutes.", "A calculation may also rest on runs that weren't added for it."]}}